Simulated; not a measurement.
{"series": "Exchange of hydroxide, oxide or water for HF, to give M(VI) with 1 × fluoride, at a net charge of −2", "what_changes": "the element M", "about": "These values are gathered from the members' own records, and the series may have further members that aren't given here. A pair of members is compared in the methods that have both. The methods disagree on it if two put it in opposite orders, each by more than any stated margin, and it's otherwise too close to tell if one is within that margin. Signs are counted likewise. A percentage is null where the mean size is within the margin. Agreement between methods doesn't show that they're right.", "quantities": [{"quantity": "log₁₀ K of exchange, with 12 outer waters", "methods_and_checks": ["Single points in def2-TZVPD and SMD water, with any CCSD(T) in a local approximation (DLPNO) and near its basis limit, on B3LYP-D4's structures and vibrations of the lowest forms that a learned potential proposed, at 25 °C. Any CCSD(T) has ωB97M-V's outer waters. All methods share their arrangements, which scatter by about 6 kJ/mol a solute, so small differences between members may be chance. We found too few measured constants of this sort to check it. As a rough guide, this is the check of our binding constants. Against 553 binding constants that were measured, or follow from measured constants, ωB97M-V's values with 12 outer waters were 2.5 powers of ten off on average (50% of their mean size), with a mean error of +1.8.", {"for": ["W"], "about": "The local approximation can err more for a metal's oxo ions than for other species. On seven such reactions it was within 0.04 eV of canonical CCSD(T) for four, and off by 1.0, 2.2 and 2.3 powers of ten for the rest, the last being for HMnO₄'s pKa with no outer waters, which it puts at −2.0 against the canonical −4.3 (about 50% off)."}], "members": [{"member": "Mo", "note": "[MoO₄]²⁻ + HF + H₂O ⇌ [MoO₃F(OH)(H₂O)]²⁻.", "ωB97M-V": -2.0, "PBE0-D3(BJ)": -6.8, "r²SCAN-D4": -4.2}, {"member": "W", "note": "[WO₄]²⁻ + HF ⇌ [WO₃F(OH)]²⁻.", "ωB97M-V": 1.3, "PBE0-D3(BJ)": -1.8, "r²SCAN-D4": -0.4, "CCSD(T)": -0.3}], "agreement": {"margin": 0.5, "all methods": {"on_each_member's_sign": {"agree": 1, "disagree": 1}, "on_each_pair's_order": {"agree": 1, "disagree": 0}}, "PBE0-D3(BJ) against ωB97M-V": {"on_each_member's_sign": {"agree": 1, "disagree": 1}, "on_each_pair's_order": {"agree": 1, "disagree": 0}, "mean_difference": -3.95, "mean_absolute_difference_as_percent_of_the_mean_size": 239.4, "mean_absolute_difference_in_changes_between_members_as_percent_of_their_mean_size": 51.5}, "r²SCAN-D4 against ωB97M-V": {"on_each_member's_sign": {"agree": 1, "disagree": 0, "too_close_to_tell": 1}, "on_each_pair's_order": {"agree": 1, "disagree": 0}, "mean_difference": -1.95, "mean_absolute_difference_as_percent_of_the_mean_size": 118.2, "mean_absolute_difference_in_changes_between_members_as_percent_of_their_mean_size": 15.2}}}, {"quantity": "log₁₀ K of exchange, with no outer waters", "methods_and_checks": ["Single points in def2-TZVPD and SMD water, with any CCSD(T) in a local approximation (DLPNO) and near its basis limit, on B3LYP-D4's structures and vibrations of the lowest forms that a learned potential proposed, at 25 °C. Each species' form was chosen by ωB97M-V, allowing for outer waters, and so needn't be its lowest without them, or in another method. We found too few measured constants of this sort to check it. As a rough guide, this is the check of our binding constants. Against 553 binding constants that were measured, or follow from measured constants, ωB97M-V's values with no outer waters were 9.3 powers of ten off on average (185% of their mean size), with a mean error of +9.3.", "The local approximation can err more for a metal's oxo ions than for other species. On seven such reactions it was within 0.04 eV of canonical CCSD(T) for four, and off by 1.0, 2.2 and 2.3 powers of ten for the rest, the last being for HMnO₄'s pKa with no outer waters, which it puts at −2.0 against the canonical −4.3 (about 50% off)."], "members": [{"member": "Mo", "note": "[MoO₄]²⁻ + HF ⇌ [MoO₃F(OH)]²⁻.", "ωB97M-V": 2.0, "PBE0-D3(BJ)": 0.8, "r²SCAN-D4": 2.8, "LC-ωPBE-D3(BJ)": 1.8, "CCSD(T)": 1.5}, {"member": "W", "note": "[WO₄]²⁻ + HF ⇌ [WO₃F(OH)]²⁻.", "ωB97M-V": 4.7, "PBE0-D3(BJ)": 3.6, "r²SCAN-D4": 5.5, "LC-ωPBE-D3(BJ)": 4.6, "CCSD(T)": 3.1}], "agreement": {"margin": 0.5, "all methods": {"on_each_member's_sign": {"agree": 2, "disagree": 0}, "on_each_pair's_order": {"agree": 1, "disagree": 0}}, "PBE0-D3(BJ) against ωB97M-V": {"on_each_member's_sign": {"agree": 2, "disagree": 0}, "on_each_pair's_order": {"agree": 1, "disagree": 0}, "mean_difference": -1.15, "mean_absolute_difference_as_percent_of_the_mean_size": 34.3, "mean_absolute_difference_in_changes_between_members_as_percent_of_their_mean_size": 3.7}, "r²SCAN-D4 against ωB97M-V": {"on_each_member's_sign": {"agree": 2, "disagree": 0}, "on_each_pair's_order": {"agree": 1, "disagree": 0}, "mean_difference": 0.8, "mean_absolute_difference_as_percent_of_the_mean_size": 23.9, "mean_absolute_difference_in_changes_between_members_as_percent_of_their_mean_size": 0.0}, "LC-ωPBE-D3(BJ) against ωB97M-V": {"on_each_member's_sign": {"agree": 2, "disagree": 0}, "on_each_pair's_order": {"agree": 1, "disagree": 0}, "mean_difference": -0.15, "mean_absolute_difference_as_percent_of_the_mean_size": 4.5, "mean_absolute_difference_in_changes_between_members_as_percent_of_their_mean_size": 3.7}, "CCSD(T) against ωB97M-V": {"on_each_member's_sign": {"agree": 2, "disagree": 0}, "on_each_pair's_order": {"agree": 1, "disagree": 0}, "mean_difference": -1.05, "mean_absolute_difference_as_percent_of_the_mean_size": 31.3, "mean_absolute_difference_in_changes_between_members_as_percent_of_their_mean_size": 40.7}}}, {"quantity": "the product's shortest bond from the centre to that ligand, in Å", "methods_and_checks": ["B3LYP-D4 in C-PCM water, with no outer waters. Each species' form was chosen by ωB97M-V, allowing for outer waters, and so needn't be its lowest without them, or in another method."], "members": [{"member": "Mo", "note": "In [MoO₃F(OH)]²⁻.", "B3LYP-D4": 2.148}, {"member": "W", "note": "In [WO₃F(OH)]²⁻.", "B3LYP-D4": 2.105}]}]}